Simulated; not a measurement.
{"formula": "HgV2(P2O7)2", "space_group": "P-1", "property": "dielectric response", "method": {"name": "r²SCAN+U (U = 1 eV on V) finite displacements for the vibrations and the Born charges, by forces and Berry phases, and HSE06 perturbation theory for the electronic permittivity, at 0 K, in its magnetic order", "program": "dft", "known_error": "In our tests of this method on magnetic insulators in which HSE06 gave a value, most of them with a U, the electronic permittivity was typically 5% from the measured one (12 crystals, whose mean errors reached 10%), and the static one typically 7% (15, many measured at room temperature, whose mean errors reached 21%)."}, "notes": ["Perturbation theory here doesn't take r²SCAN with spin, so the electronic permittivity is HSE06's, on the same structure.", "The indices and the reflectance, at normal incidence, hold well below the gap and above the vibrations, and the polarisability is by Clausius and Mossotti's relation. A single permittivity is a mean over directions, and the single index and the reflectance follow from the mean electronic permittivity. The principal indices are listed lowest first, and the birefringence is their spread.", "Tensors have x along a and y in the plane of a and b, and a Born tensor is that of the atom at its site's listed position, with a row for each direction of the field. An element's sites are numbered in the structure's order.", "The listed frequencies are harmonic, at Γ and transverse, with each degenerate set given once. Stability away from Γ wasn't calculated.", "The values leave out spin–orbit coupling.", "The remaining notes are on the crystal's structure and ground state.", "In our tests on oxides, the gap in r²SCAN with a U missed measured ones by 0.5 eV on average, and was about as often too wide as too narrow.", "r²SCAN+U can choose the wrong magnetic order, or give one to a crystal that really has none."], "caution": "Some of these results are doubtful; see the notes after them.", "values": {"static_permittivity": 8.1, "electronic_permittivity": 3.08, "ionic_permittivity": 5.02, "refractive_index": 1.75, "principal_refractive_indices": [1.708, 1.744, 1.811], "birefringence": 0.103, "reflectance_below_the_gap": 0.075, "electronic_polarisability_Å3_per_formula_unit": 25.5, "static_permittivity_tensor": [[8.16, -0.44, 0.6], [-0.44, 7.04, 0.04], [0.6, 0.04, 9.1]], "electronic_permittivity_tensor": [[3.01, -0.03, 0.05], [-0.03, 3.18, 0.15], [0.05, 0.15, 3.05]], "born_charges_e": [{"site": "Hg", "mean": 2.26, "tensor": [[1.52, -0.06, 0.12], [0.06, 2.94, 0.14], [0.01, 0.16, 2.32]]}, {"site": "V1", "mean": 3.97, "tensor": [[4.31, 0.42, -0.42], [0.06, 3.59, 0.5], [0.5, 0.66, 4.0]]}, {"site": "V2", "mean": 3.63, "tensor": [[3.81, -0.61, 0.87], [-0.5, 3.35, -0.15], [0.11, 0.79, 3.75]]}, {"site": "P1", "mean": 3.92, "tensor": [[3.97, -0.43, 0.16], [-0.35, 4.02, 0.52], [0.08, -0.63, 3.76]]}, {"site": "P2", "mean": 4.13, "tensor": [[4.49, 0, -0.02], [-0.03, 3.99, 0.79], [-0.11, 0.77, 3.91]]}, {"site": "O1", "mean": -1.69, "tensor": [[-1.08, 0.26, -0.1], [0.16, -2.14, 0.81], [-0.1, 0.96, -1.86]]}, {"site": "O2", "mean": -1.68, "tensor": [[-1.57, -0.08, 0.67], [0.08, -1.78, -0.47], [0.75, -0.1, -1.7]]}, {"site": "O3", "mean": -1.97, "tensor": [[-2.45, 0.83, 0.46], [0.92, -1.62, -0.41], [0.5, -0.44, -1.83]]}, {"site": "O4", "mean": -1.89, "tensor": [[-1.44, -0.81, -0.17], [-0.78, -2.94, -0.47], [-0.21, -0.45, -1.29]]}, {"site": "O5", "mean": -1.89, "tensor": [[-2.6, 0.71, -1.12], [0.72, -1.33, 0.36], [-1.0, 0.4, -1.73]]}, {"site": "O6", "mean": -1.92, "tensor": [[-2.48, -0.69, -0.86], [-0.85, -1.47, -0.75], [-0.97, -0.6, -1.8]]}, {"site": "O7", "mean": -1.94, "tensor": [[-1.65, 0.32, 0.7], [0.32, -1.67, -0.62], [0.75, -0.72, -2.48]]}], "infrared_active_frequencies_cm-1": [42, 54, 126, 143, 169, 192, 213, 224, 235, 262, 273, 296, 302, 349, 373, 391, 402, 451, 456, 489, 525, 555, 589, 606, 645, 749, 881, 961, 1019, 1051, 1119, 1142, 1215], "permittivity_that_each_adds": [1.14, 0.44, 0.09, 0.01, 0.03, 0.05, 0.04, 0.09, 0.09, 0.04, 0.1, 0.24, 0.31, 0.29, 0.34, 0.07, 0.23, 0.01, 0.24, 0.04, 0.03, 0.13, 0.03, 0.01, 0.11, 0.04, 0.15, 0.13, 0.17, 0.05, 0.13, 0.04, 0.11], "other_optical_frequencies_cm-1": [79, 97, 131, 169, 183, 222, 248, 280, 327, 359, 381, 422, 456, 468, 502, 525, 565, 585, 624, 757, 885, 969, 1045, 1057, 1143, 1150, 1269], "highest_polar_longitudinal_frequency_cm-1": 1311}, "structure": {"cell": {"a": 4.86, "b": 6.916, "c": 8.114, "alpha": 93.03, "beta": 93.28, "gamma": 106.1}, "sites": [["Hg", "1a", 0, 0, 0], ["V", "1b", 0, 0, 0.5], ["V", "1e", 0.5, 0.5, 0], ["P", "2i", 0.0286, 0.6406, 0.7577], ["P", "2i", 0.3804, 0.7576, 0.3071], ["O", "2i", 0.1234, 0.8188, 0.6589], ["O", "2i", 0.1332, 0.3034, 0.0901], ["O", "2i", 0.1737, 0.8873, 0.3108], ["O", "2i", 0.2071, 0.5317, 0.3479], ["O", "2i", 0.2673, 0.5569, 0.8169], ["O", "2i", 0.3747, 0.1918, 0.5623], ["O", "2i", 0.4702, 0.742, 0.1293]], "relaxed_in": "r²SCAN+U (U = 1 eV on V)", "starting_structure": "a measured one from the Crystallography Open Database"}, "ground_state": {"method": "r²SCAN+U", "program": "dft", "energy_above_hull_meV_per_atom": 0, "magnetic_order": "ferromagnetic", "kind_of_order_is_decided_in_this_method": false}, "notes_on_the_results": {"notes": ["Of the 5.02 that the ions add to the mean permittivity, 1.14 comes from the vibration at 42 cm⁻¹ (kinetic energy 68% Hg and 16% O) and 0.44 from that at 54 cm⁻¹ (67% Hg and 17% O). The polar vibrations' mean frequency, weighted by what each adds and taken over inverse squares, is 78 cm⁻¹.", "The lowest optical vibration's kinetic energy is 68% Hg and 16% O, and the highest one's 60% O and 40% P.", "Where the gap without exact exchange is narrow or closed, as it is here, HSE06's electronic permittivity can be far off.", "The structure's symmetry forbids piezoelectricity.", "For comparison, the crystal was relaxed again and calculated wholly in PBEsol, with a U of 2.4 eV on V. Its volume there is 0.4% larger. Its gap on the k-mesh is then 1.07 eV. That gives a mean electronic permittivity of 3.63 and a static one of 9.08, with the lowest vibration at 38 cm⁻¹. That relaxation, and any run in PBEsol with phonons or Berry phases, count in this record's times, but not in its values.", "The remaining notes are on the crystal's structure and ground state.", "The magnetic order is undecided, since the lowest states are too close to rank with confidence.", "The gap depends on the order: in r²SCAN+U and on the same k-points, another state, with opposed spins and no net moment, has a gap that is 0.11 eV wider."]}, "run_times": {"this_property": ["r²SCAN+U finite-difference Γ-point phonons with their ground state (21 atoms, 96 k-points, spin-polarised): 15 min on 16 vCPUs (AMD EPYC).", "r²SCAN+U single point with Berry-phase polarisation, 64 runs (21 atoms, 240 k-points, spin-polarised): 41 s to 4.0 min each on 16 vCPUs, summing to 1.8 h.", "HSE06 single point (21 atoms, 36 k-points, spin-polarised): 26 min on 16 vCPUs (Intel Xeon).", "HSE06 DFPT permittivity and Born charges with their ground state (21 atoms, 36 k-points, further k-points of its own for the field's response, spin-polarised): 16 min on 32 vCPUs (Intel Xeon).", "PBEsol+U single point, 4 runs (21 atoms, spin-polarised): from 14 s (24 k-points, light settings) to 28 s (40 k-points) on 4 vCPUs (Intel Xeon), summing to 84 s.", "PBEsol+U single point (21 atoms, 160 k-points, spin-polarised): 29 s on 16 vCPUs (Intel Xeon).", "PBEsol+U search for the lowest filling of the orbitals, 2 runs (21 atoms, 12 k-points, spin-polarised, light settings): 13 to 72 s each on 4 vCPUs (Intel Xeon).", "PBEsol+U relaxation (21 atoms, 40 k-points, spin-polarised, 8 steps): 18 s on 16 vCPUs (AMD EPYC).", "PBEsol+U single point with band energies, 2 runs (21 atoms, 160 k-points, spin-polarised): 33 s (bands at 154 k-points) and 38 s (bands at 51 k-points) on 16 vCPUs (Intel Xeon).", "PBEsol+U DFPT Γ-point phonons, permittivity and Born charges with their ground state (21 atoms, 96 k-points, further k-points of its own for the field's response, spin-polarised): 12 min on 16 vCPUs (Intel Xeon).", "Together these used 52 vCPU-hours."]}}